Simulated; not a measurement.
{"formula": "LaSF", "space_group": "P6_3/mmc", "property": "effective masses", "method": {"name": "r²SCAN without spin–orbit coupling or phonons, as the bare bands' conductivity masses, averaged over each edge's carriers at 300 K", "program": "The DFT code and BoltzTraP2 26.3.1", "known_error": "In our tests against HSE06 with spin–orbit coupling, r²SCAN's mean masses were 8% off for the electrons of 12 semiconductors and 13% off for the holes of nine, which were mostly too light."}, "notes": ["A carrier's mass is the harmonic mean over directions.", "The distance to the next band is the least at one k-point, among the states within 0.1 eV of the edge.", "Spin–orbit coupling splits a degenerate valence top, and can make the holes' density-of-states mass lighter.", "The remaining notes are on the crystal's structure and ground state.", "The gap in r²SCAN is typically 20 to 30% too narrow, by our tests."], "caution": "The crystal's structure or ground state is in some doubt; see the notes after the results.", "values": {"electron_mass_mₑ": 1.4, "electron_masses_by_direction_mₑ": {"in the ab plane": 1.3, "along c": 2.0}, "electron_density_of_states_mass_mₑ": 3.0, "effective_density_of_conduction_states_at_300_K_per_cm3": 1.3e+20, "conduction_bottom_at": "M", "distance_to_the_next_conduction_band_eV": 0.0, "hole_mass_mₑ": 1.4, "hole_masses_by_direction_mₑ": {"in the ab plane": 1.8, "along c": 1.0}, "hole_density_of_states_mass_mₑ": 4.7, "effective_density_of_valence_states_at_300_K_per_cm3": 2.6e+20, "valence_top_at": "Γ", "distance_to_the_next_valence_band_eV": 0.0}, "structure": {"cell": {"a": 4.308, "c": 17.547}, "sites": [["La", "2a", 0, 0, 0], ["La", "2c", "1/3", "2/3", 0.25], ["S", "4f", "1/3", "2/3", 0.0841], ["F", "2b", 0, 0, 0.25], ["F", "2d", "1/3", "2/3", 0.75]], "relaxed_in": "r²SCAN", "starting_structure": "a calculated one from the Alexandria database"}, "ground_state": {"method": "r²SCAN", "program": "dft", "energy_above_hull_meV_per_atom": 107, "magnetic_order": "none"}, "notes_on_the_results": {"notes": ["Two bands meet at the valence top, to within 5 meV.", "The remaining notes are on the crystal's structure and ground state.", "The crystal lies 107 meV per atom above another structure of this formula, a measured one (COD 1521890) in space group P4/nmm."]}, "run_times": {"this_property": ["r²SCAN single point with band energies (12 atoms, 54 k-points, bands at 28 k-points): 12 s on 4 vCPUs (Intel Xeon).", "r²SCAN single point with band energies, 5 runs (12 atoms, 54 k-points): from 14 s (bands at 320 k-points) to 28 s (bands at 159 k-points) on 16 vCPUs, summing to 1.7 min.", "BoltzTraP2, band interpolation and Boltzmann transport (12 atoms, 7 bands, 618 irreducible k-points): 33 s on 4 vCPUs (Intel Xeon).", "Together these used 30 vCPU-minutes."]}}